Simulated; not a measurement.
{"formula": "LiVO2", "space_group": "C2/m", "property": "relaxed structure and ground state", "method": {"name": "PBE+U (U = 2.4 eV on V)", "program": "dft", "in_general": "The crystal is relaxed with density functional theory in a plane-wave PAW code, using PBE+U, with spin. That is PBE, a GGA functional, with Dudarev's U of 2.4 eV on V, 2.8 eV on Cr, 3.9 eV on Mn, 3.5 eV on Fe, 3.32 eV on Co, 6.2 eV on Ni, 4.38 eV on Mo and 6.2 eV on W. DFT starts from a learned potential's guess (PET-MAD or PET-OMat) where that lies near the starting structure, and from the starting structure too where the guess goes far. A few collinear magnetic orders are tried wherever a moment survives, and the relaxation keeps the starting symmetry unless such an order, or an order of the orbitals, lowers it. All this is at 0 K, for perfectly ordered crystals, without zero-point energy, spin–orbit coupling or long-range dispersion forces. Each U acts on the metal's d orbitals, made orthogonal to its neighbours' orbitals. The values are those that Wang et al. use (2021, Sci. Rep. 11, 15496), but we refitted V's, Cr's and Fe's to measured enthalpies, since theirs act on other orbitals and are too strong on these. With a U the d electrons can settle in several states. So where a magnetic ion's electrons have a choice of orbitals, or a magnet has little or no gap, the DFT code searches for the lowest state within the cell. Where its orbitals have less symmetry than the crystal, the atoms are free to follow.", "caveats": ["The reference energies of O₂, F₂, Cl₂ and each metal with a U, and most values of U, were fitted to measured formation enthalpies, which may have included this crystal's."]}, "caution": "Some of these results are doubtful; see the notes after them.", "values": {"volume_Å3_per_atom": 9.24, "density_g_per_cm3": 4.04, "formation_energy_eV_per_atom": -2.439, "band_gap_eV": 1.2, "least_direct_gap_eV": 1.7, "magnetic_order": "antiferromagnetic", "net_spin_moment_μB_per_formula_unit": 0.0, "largest_atomic_spin_moment_μB": 1.49}, "structure": {"cell": {"a": 5.137, "b": 2.939, "c": 5.211, "beta": 109.99}, "sites": [["Li", "2a", 0, 0, 0], ["V", "2d", 0, 0.5, 0.5], ["O", "4i", 0.2397, 0, 0.7305]], "relaxed_in": "PBE+U (U = 2.4 eV on V)", "starting_structure": "a calculated one from the Materials Project", "before_relaxation": {"space_group": "R-3m", "cell": {"a": 2.888, "c": 14.577}, "sites": [["Li", "3a", 0, 0, 0], ["V", "3b", 0, 0, 0.5], ["O", "6c", 0, 0, 0.2451]]}}, "notes_on_the_results": {"notes": ["Relaxed LiVO₂: space group C2/m, which is within 0.1 Å of space group R-3m, 4 atoms in the primitive cell, 9.24 Å³ per atom, 4.04 g/cm³", "The crystal began in space group R-3m with 4 atoms in the primitive cell, and lost some of that symmetry.", "Neighbours: Li has 6 O (4 at 2.15 and 2 at 2.16 Å) [LiO₆ octahedron, angles 86 to 94°]. V has 6 O (4 at 2.03 and 2 at 2.08 Å) [VO₆ octahedron]. O has 3 V (2 at 2.03 and 1 at 2.08 Å) and 3 Li (2 at 2.15 and 1 at 2.16 Å). The shortest Li–Li distance is 2.94 Å, V–V 2.94 Å and Li–V 2.97 Å.", "Formation energy: −2.439 eV per atom, from bcc Li (space group Im-3m), V's fitted energy and O₂'s fitted energy.", "Magnetism: undecided, since the states that were compared may fill their orbitals differently. The results here are for the one that ends lowest, which is antiferromagnetic, with no net moment. Spins are parallel out to 2.94 Å, and opposed in all of the V–V pairs at 2.96 Å. The spins form alternating (100) layers, 2.4 Å apart. The moments within atomic spheres, whose radii are about 0.4 of each atom's shortest bond and so grow with it, are V ±1.49 μB.", "This is the lowest state found from ten collinear starts. On the structure relaxed from parallel spins, rougher runs with fewer k-points give the states these energies in meV per V, by the share of V–V pairs that are opposed: this order (2/3 at 2.97 Å, 2/3 at 5.14 Å and 2/3 at 5.17 Å), −39; 2/3 at 2.97 Å, 2/3 at 5.14 Å and half at 5.17 Å, −39; 2/3 at 2.97 Å, 2/3 at 5.14 Å and 1/3 at 5.17 Å, −39; 2/3 at 2.97 Å, 1/3 at 5.14 Å and 2/3 at 5.17 Å, −32; parallel, 0. With each relaxed and with the full k-points, this state lies 53 meV per V below parallel spins. The list leaves out further states, from −32 up.", "This order drops a symmetry axis through the V ions, whose partly filled d level can then take a filling of its orbitals that parallel spins may have missed. So its difference from parallel spins may not be a coupling of the spins and isn't counted as one, and the order is in doubt.", "Occupations of the d shells' natural orbitals, out of 1 for each spin, with U = 2.4 eV on V: V, majority 0.98, 0.96, 0.27, 0.25, 0.16 and minority 0.24, 0.21, 0.11, 0.09 × 2.", "These electrons may settle in several states, and this is the lowest that a search found in this cell. Their orbitals have less symmetry than the starting structure, and the atoms were free to follow.", "Band gap (PBE+U): 1.20 eV, indirect. The least direct gap is 1.70 eV. That is in the zone of the magnetic cell, which is twice as large as the crystal's primitive cell and folds its bands."], "on_the_method": {"caveats": ["This order drops a symmetry axis through the V ions, whose partly filled d level can then take a filling of its orbitals that parallel spins may have missed. So its difference from parallel spins may not be a coupling of the spins and isn't counted as one, and the order is in doubt."]}}, "run_times": {"this_calculation": ["PBE+U single point, 19 runs: from 3 s (4 atoms, 196 k-points, light settings) to 7 s (8 atoms, 490 k-points, spin-polarised) on 4 vCPUs (AMD EPYC), summing to 84 s.", "PBE+U search for the lowest filling of the orbitals, 2 runs (spin-polarised, light settings): 2 s (8 atoms, 45 k-points) and 3 s (4 atoms, 64 k-points) on 4 vCPUs (AMD EPYC).", "PBE+U relaxation, 2 runs (spin-polarised): 6 s (4 atoms, 256 k-points, 6 steps) and 8 s (8 atoms, 120 k-points, 7 steps) on 4 vCPUs (AMD EPYC).", "PBE+U single point with band energies (8 atoms, 490 k-points, bands at 237 k-points, spin-polarised): 6 s on 16 vCPUs (AMD EPYC).", "PBE+U single point with band energies, 2 runs (8 atoms, 490 k-points, spin-polarised): 7 s (bands at 33 k-points) and 7 s (bands at 8 k-points) on 4 vCPUs (AMD EPYC).", "Together these used 9.4 vCPU-minutes."]}}